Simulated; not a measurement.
{"formula": "Ni3IrGa2", "space_group": "P2/m", "property": "electric field gradients and quadrupole couplings", "method": {"name": "r²SCAN", "program": "our DFT code", "known_error": "These runs use our DFT code's usual PAW data, as the ground state did."}, "notes": ["The gradients are for atoms at rest. Vzz is the tensor's principal value of largest size. A coupling is the size of eQVzz/h, for the isotope's tabulated quadrupole moment Q (Stone, IAEA, INDC(NDS)-0833, 2021). A site's number counts its element's sites in the structure's order.", "Spin–orbit coupling is left out, which can move the gradients at and beside Ir. In our tests it moved some heavy elements' by next to nothing, and Bi's in Bi₂Se₃ by over half.", "The gradients are those of the magnetic state, whose order, uneven filling of the orbitals or slight distortion can give a site a gradient or an asymmetry that the structure's symmetry forbids. Where it makes a site's atoms differ, the largest is given. An NQR line leaves out the hyperfine field of that order, which would split it."], "caution": "Some of these results are doubtful; see the notes after them.", "values": {"sites": {"Ni1": {"Vzz_1e21_V_per_m2": -3.1, "asymmetry": 0.16, "isotope": "61Ni", "quadrupole_coupling_size_MHz": 12.1, "highest_NQR_line_MHz": 6.09}, "Ni2": {"Vzz_1e21_V_per_m2": 0.71, "asymmetry": 0.8, "isotope": "61Ni", "quadrupole_coupling_size_MHz": 2.77, "highest_NQR_line_MHz": 1.53}, "Ir": {"Vzz_1e21_V_per_m2": -6.87, "asymmetry": 0.28, "Vzz_axis": "at 30° to its shortest bond (to Ga)", "isotope": "191Ir", "quadrupole_coupling_size_MHz": 136, "highest_NQR_line_MHz": 68.7}, "Ga": {"Vzz_1e21_V_per_m2": -4.92, "asymmetry": 0.12, "isotope": "69Ga", "quadrupole_coupling_size_MHz": 20.3, "highest_NQR_line_MHz": 10.2}}}, "structure": {"cell": {"a": 4.354, "b": 2.693, "c": 6.303, "beta": 99.48}, "sites": [["Ni", "1a", 0, 0, 0], ["Ni", "2m", 0.2597, 0, 0.6532], ["Ir", "1e", 0.5, 0.5, 0], ["Ga", "2n", 0.2215, 0.5, 0.3242]], "relaxed_in": "r²SCAN", "starting_structure": "a calculated one from the Alexandria database"}, "ground_state": {"method": "r²SCAN", "program": "our DFT code", "energy_above_hull_meV_per_atom": 71, "magnetic_order": "ferromagnetic", "kind_of_order_is_decided_in_this_method": false}, "notes_on_the_results": {"notes": ["By Löwdin's projections in our DFT code, Ir's d orbitals hold 8.05 electrons, and dxy + dx²−y² − (dxz + dyz)/2 − dz² is −0.09, with z along the axis of Vzz. These counts move charge from anions to cations, so they compare only between sites with like neighbours, and to about 0.03 electron. A positive imbalance makes Vzz more positive, but uneven p orbitals, which aren't counted, often outweigh it.", "The gradient at Ir is less sure than the known error says.", "The gradient at Ni1 and Ni2 is less sure than the known error says. In our repeats of gradients over 0.3 × 10²¹ V/m² that passed our other checks, our DFT code's and VASP's sizes differed by over a quarter at 17 of 48 sites of Ni, against 4% of the sites of most other elements.", "At Ni1, Ni2 and Ga, a coarser mesh of k-points may change the gradient by up to a quarter, or by 0.04 × 10²¹ V/m² where it is small.", "The remaining notes are on the crystal's structure and ground state.", "The magnetic order is undecided, since the lowest states are too close to rank with confidence. DFT often gives a metal weak moments that the real one lacks, so this one's may not be real.", "Spin–orbit coupling takes the ground state's largest spin moment from 0.20 to 0.13 μB."]}, "run_times": {"this_property": ["Our DFT code, r²SCAN single point with electric field gradients (6 atoms, 5,280 k-points, spin-polarised): 1.7 min on 16 vCPUs (Intel Xeon).", "Our DFT code, r²SCAN single point with electric field gradients on a coarser k-mesh as a check (6 atoms, 2,520 k-points, spin-polarised): 29 s on 16 vCPUs (Intel Xeon).", "Our DFT code, r²SCAN single point (6 atoms, 1,200 k-points, spin-polarised): 47 s on 16 vCPUs (AMD EPYC).", "Together these used 48 vCPU-minutes."]}}